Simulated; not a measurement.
{"formula": "RhPb", "space_group": "P6/mmm", "property": "relaxed structure and ground state", "method": {"name": "r²SCAN", "program": "ABINIT 10.8.3", "in_general": "The crystal is relaxed with density functional theory in ABINIT, a plane-wave PAW code, using r²SCAN, a meta-GGA functional, with spin. DFT starts from a learned potential's guess (PET-MAD or PET-OMat) where that lies near the starting structure, and from the starting structure too where the guess goes far. A few collinear magnetic orders are tried wherever a moment survives, and the relaxation keeps the starting symmetry unless such an order lowers it. All this is at 0 K, for perfectly ordered crystals, without zero-point energy, spin–orbit coupling, a Hubbard U or long-range dispersion forces. ABINIT's PAW files are the JTH set, which was made with PBE."}, "structure": {"cell": {"a": 5.714, "c": 4.474}, "sites": [["Rh", "3f", 0.5, 0, 0], ["Pb", "1a", 0, 0, 0], ["Pb", "2d", "1/3", "2/3", 0.5]], "relaxed_in": "r²SCAN", "starting_structure": "a measured one from the Crystallography Open Database", "before_relaxation": {"space_group": "P6/mmm", "cell": {"a": 5.678, "c": 4.428}, "sites": [["Rh", "3f", 0.5, 0, 0], ["Pb", "1a", 0, 0, 0], ["Pb", "2d", "1/3", "2/3", 0.5]]}}, "values": {"volume_Å3_per_atom": 21.08, "density_g_per_cm3": 12.21, "formation_energy_eV_per_atom": -0.13, "band_gap_eV": 0.0, "magnetic_order": "none"}, "measured": ["Measured at an unlisted temperature: a = 5.678 Å and c = 4.428 Å (Zeitschrift für Metallkunde 63, 751, 1972; COD 1537877). The relaxed volume is 2.3% larger."], "notes_on_the_results": {"notes": ["Relaxed RhPb: space group P6/mmm, 6 atoms in the primitive cell, 21.08 Å³ per atom, 12.21 g/cm³", "Neighbours: Rh has 6 Pb (4 at 2.78 and 2 at 2.86 Å) and 4 Rh at 2.86 Å. Pb1 has 6 Rh at 2.86 Å. Pb2 has 6 Rh at 2.78 Å and 3 Pb at 3.30 Å.", "Formation energy: −0.130 eV per atom, from fcc Rh (space group Fm-3m) and fcc Pb (space group Fm-3m).", "Magnetism: no moments. No lower state came from starting with parallel spins.", "Band gap (r²SCAN): none, so it is a metal. The density of states at the Fermi level, averaged over about 0.1 eV, is 0.32 per eV per atom."]}, "run_times": {"this_calculation": ["ABINIT, r²SCAN single point, 4 runs (6 atoms): from 91 s (252 k-points, light settings) to 4.3 min (252 k-points, spin-polarised, light settings) on 16 vCPUs (AMD EPYC), summing to 10 min.", "The learned potential PET-OMat, finite-difference Hessian to precondition DFT's relaxation, 2 runs (6 atoms): 8 to 11 s each on 4 vCPUs (AMD EPYC).", "ABINIT, r²SCAN relaxation, 2 runs (6 atoms): 3.0 min (189 k-points, 2 steps) and 6.2 min (441 k-points, 3 steps) on 16 vCPUs (AMD EPYC).", "ABINIT, r²SCAN single point with band energies (6 atoms, 441 k-points, bands at 96 k-points): 3.8 min on 16 vCPUs (AMD EPYC).", "Together these used 6.3 vCPU-hours."]}}